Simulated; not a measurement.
{"formula": "MgCrIr2", "space_group": "P4/mmm", "property": "altermagnetism and spin splitting", "method": {"name": "r²SCAN", "program": "dft", "known_error": "Its classing of a given order agreed with a second analysis for all 137 antiferromagnets in our tests, so it is as sure as the calculated order and structure."}, "notes": ["These values belong to the calculated collinear order, which may well not be the real one, and another order would have others.", "In the calculated order, spins are opposed in half of the Cr–Cr pairs at 3.03 Å and in all at 4.29 Å. The real crystal's pattern can be another.", "The values leave out spin–orbit coupling.", "The remaining notes are on the crystal's structure and ground state.", "r²SCAN puts the magnetic metals Cr, Fe and Co too low in energy beside many of their compounds, so one that has been made can seem unstable, most of all where that element is among its competing phases.", "r²SCAN can give a metal moments that are too large, or that the real one lacks, and can choose the wrong order."], "caution": "The crystal's structure or ground state is in some doubt; see the notes after the results.", "values": {"is_altermagnet": false, "largest_spin_moment_within_a_sphere_μB": 2.42}, "structure": {"cell": {"a": 3.033, "c": 6.163}, "sites": [["Mg", "1a", 0, 0, 0], ["Cr", "1b", 0, 0, 0.5], ["Ir", "2h", 0.5, 0.5, 0.265]], "relaxed_in": "r²SCAN", "starting_structure": "a calculated one from the Alexandria database"}, "ground_state": {"method": "r²SCAN", "program": "dft", "energy_above_hull_meV_per_atom": 10, "magnetic_order": "antiferromagnetic"}, "notes_on_the_results": {"notes": ["It isn't an altermagnet, since a translation takes one spin's atoms to the other's, which makes the two spins' bands the same at every k-point. None of the orders that were searched is one.", "The remaining notes are on the crystal's structure and ground state.", "The crystal's relaxation moved far from the starting structure.", "In its magnetic order, a distortion strains the crystal by up to 0.2%, which is averaged out in the structure that is given."]}}